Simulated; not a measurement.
{"formula": "Fe2Mo3O12", "space_group": "Pbcn", "property": "band gap", "method": {"name": "HSE06, without phonons or spin–orbit coupling", "program": "dft", "known_error": "In our tests on 44 magnetic insulators of 3d metals, HSE06 missed the measured gap, mostly an edge of absorption, by 0.7 eV on average, and was usually too wide."}, "notes": ["HSE06's band edges were sought on its k-mesh, at points where the ground state's bands lie at or near their edges, and where its own levels pointed to a narrower gap. So a place that symmetry doesn't fix is usually taken from those bands, and is only rough.", "Excitations within a partly filled d shell can absorb light far below this gap.", "Coordinates of k are in the reciprocal axes of the conventional cell.", "The remaining notes are on the crystal's structure and ground state.", "r²SCAN+U can choose the wrong magnetic order, or give one to a crystal that really has none."], "structure": {"cell": {"a": 12.863, "b": 9.324, "c": 9.394}, "sites": [["Fe", "8d", 0.1198, 0.2508, 0.0364], ["Mo", "4c", 0, 0.5227, 0.25], ["Mo", "8d", 0.1457, 0.0992, 0.3776], ["O", "8d", 0.0239, 0.1747, 0.418], ["O", "8d", 0.0568, 0.37, 0.8832], ["O", "8d", 0.0967, 0.4118, 0.175], ["O", "8d", 0.1405, 0.0881, 0.9031], ["O", "8d", 0.1754, 0.133, 0.1971], ["O", "8d", 0.2409, 0.1751, 0.4897]], "relaxed_in": "r²SCAN+U (U = 2.5 eV on Fe and 2.7 eV on Mo)", "starting_structure": "a calculated one from the Materials Project"}, "values": {"band_gap_eV": 3.91, "gap_type": "direct", "valence_top_at": "near k = (0.49, 0.5, 0.37)", "conduction_bottom_at": "near k = (0.49, 0.5, 0.37)", "least_direct_gap_eV": 3.91, "sizes_of_the_largest_moments_within_atomic_spheres_μB": {"Fe": 4.07}}, "measured": ["Measured on Fe2(MoO4)3 (P21/c): ordered moment 4.34 μB (for Fe, neutron diffraction)."], "ground_state": {"method": "r²SCAN+U", "program": "dft", "energy_above_hull_meV_per_atom": 0, "band_gap_eV": 2.95, "magnetic_order": "antiferromagnetic"}, "notes_on_the_results": {"notes": ["The valence bands are as high at a point near k = (0.43, 0.3, 0), to within 0.01 eV."]}, "run_times": {"this_property": ["HSE06 single point with band energies (68 atoms, 4 k-points, bands at 3 k-points, spin-polarised): 89 s on 32 vCPUs (AMD EPYC)."]}}